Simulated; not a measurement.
{"formula": "Ag2IrO4", "space_group": "C2/m", "property": "Bader charges", "method": {"name": "r²SCAN, with Bader's analysis of the density", "program": "our DFT code", "known_error": "In our tests on over 100 crystals, our DFT code's and VASP's mean charges of an element differed by 0.01 e in the median, and by about 0.3 e at most, in perchlorates, where our DFT code's match a calculation with all the electrons."}, "notes": ["A Bader charge is not an oxidation state: in a salt it's usually smaller, and in an alloy it also counts how the atoms share the space.", "Our own script averages the atoms' charges, and gives any maximum of the density on a bond between two like atoms of a non-metal or metalloid to those atoms.", "Electrons between the atoms, as in an electride, count as an atom's unless the density has a maximum there.", "The values leave out spin–orbit coupling.", "The remaining notes are on the crystal's structure and ground state.", "Without a U, r²SCAN can turn an insulating oxide or halide with moments into a metal.", "The magnetic orders were compared without spin–orbit coupling, which is strong on Ir, and can change which is lowest.", "r²SCAN can give a metal moments that are too large, or that the real one lacks, and can choose the wrong order."], "caution": "The crystal's structure or ground state is in some doubt; see the notes after the results.", "values": {"mean_charges_e": {"Ag": 0.75, "Ir": 2.13, "O": -0.9}, "mean_basin_volumes_Å3": {"Ag": 16.5, "Ir": 11.4, "O": 11.2}}, "structure": {"cell": {"a": 12.238, "b": 3.099, "c": 5.064, "beta": 111.99}, "sites": [["Ag", "4i", 0.3052, 0, 0.3399], ["Ir", "2a", 0, 0, 0], ["O", "4i", 0.1463, 0, 0.9676], ["O", "4i", 0.4504, 0, 0.7359]], "relaxed_in": "r²SCAN", "starting_structure": "a calculated one from the Alexandria database"}, "ground_state": {"method": "r²SCAN", "program": "our DFT code", "energy_above_hull_meV_per_atom": 2, "magnetic_order": "ferromagnetic", "kind_of_order_is_decided_in_this_method": false}, "notes_on_the_results": {"notes": ["The remaining notes are on the crystal's structure and ground state.", "The magnetic order is undecided, since the lowest states are too close to rank with confidence.", "Spin–orbit coupling takes the ground state's largest spin moment from 0.33 to 0.20 μB."]}, "run_times": {"this_property": ["Our DFT code, r²SCAN single point with Bader charges (7 atoms, 1,280 k-points, spin-polarised): 40 s on 16 vCPUs (AMD EPYC)."]}}